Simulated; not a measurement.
{"formula": "TbScO3", "space_group": "Pnma", "property": "relaxed structure and ground state", "method": {"name": "MS2", "program": "VASP 6.6.1", "in_general": "The crystal is relaxed with density functional theory in VASP, a plane-wave PAW code, using MS2, a meta-GGA functional, with spin. DFT starts from a learned potential's guess (PET-MAD or PET-OMat) where that lies near the starting structure, and from the starting structure too where the guess goes far. A few collinear magnetic orders are tried wherever a moment survives, and the relaxation keeps the starting symmetry unless such an order lowers it. All this is at 0 K, for perfectly ordered crystals, without zero-point energy, spin–orbit coupling, a Hubbard U or long-range dispersion forces. VASP gives the energies, forces and stresses, and our own optimiser moves the atoms and the cell, with the stress corrected for the finite cutoff. In our tests, runs on one structure settled in states up to 0.17 eV per atom apart, and volumes were up to 8% too small.", "caveats": ["Holding 4f in the core can leave false steps in formation energy against La and Lu, which keep it in the valence. We haven't measured them in MS2. A frozen 4f shell overstates the lanthanides' contraction. In our r²SCAN tests against measured cells, insulators' volumes were typically 2% too large with Pr or Nd and 1 to 2% too small with Dy to Tm, against 0.5% too large with Y, La or Lu.", "Tb's filled 4f level can really lie above the anions' bands, and narrow the gap greatly. Tb₂O₃'s measured optical gap is 3.8 eV (quoted by Gillen et al., arXiv:1208.0503), while in our test HSE06 gave 5.1 with that shell frozen.", "Our PAW files hold the 4f electrons of Tb in the core, as those of a trivalent ion, so its 4f moments and levels are left out unless a method treats that shell by name."]}, "notes": ["Tb is calculated as trivalent, with its 4f electrons held in the core, so their moment and levels are left out."], "structure": {"cell": {"a": 5.695, "b": 7.919, "c": 5.423}, "sites": [["Tb", "4c", 0.0596, 0.25, 0.4809], ["Sc", "4a", 0, 0, 0], ["O", "4c", 0.4445, 0.25, 0.6288], ["O", "8d", 0.1939, 0.5676, 0.6916]], "relaxed_in": "MS2", "starting_structure": "a measured one from the Crystallography Open Database", "before_relaxation": {"space_group": "Pnma", "cell": {"a": 5.729, "b": 7.917, "c": 5.465}, "sites": [["Tb", "4c", 0.0595, 0.25, 0.4836], ["Sc", "4a", 0, 0, 0], ["O", "4c", 0.4449, 0.25, 0.6202], ["O", "8d", 0.2007, 0.5564, 0.6918]]}}, "values": {"volume_Å3_per_atom": 12.23, "density_g_per_cm3": 6.84, "formation_energy_eV_per_atom": -3.659, "band_gap_eV": 5.01, "least_direct_gap_eV": 5.01, "magnetic_order_without_4f_moments": "none"}, "measured": ["Measured at an unlisted temperature: a = 5.729 Å, b = 7.917 Å and c = 5.465 Å (Liferovich and Mitchell, Journal of Solid State Chemistry 177, 2188, 2004; COD 1534045). The relaxed volume is 1.3% smaller. In the measured cell, the relaxed fractional coordinates put every atom within 0.10 Å of its measured place."], "notes_on_the_results": {"notes": ["Relaxed TbScO₃: space group Pnma, 20 atoms in the primitive cell, 12.23 Å³ per atom, 6.84 g/cm³", "Neighbours: Tb has 8 O (6 at 2.22 to 2.55 and 2 at 2.87 Å) [1 more O at 3.37 Å]. Sc has 6 O (2 at 2.07, 2 at 2.10 and 2 at 2.12 Å) [ScO₆ octahedron, angles 87 to 93°]. O1 has 2 Sc at 2.12 Å and 2 Tb at 2.22 and 2.33 Å. O2 has 2 Sc at 2.07 and 2.10 Å and 3 Tb (1 at 2.25, 1 at 2.55 and 1 at 2.87 Å). The shortest Tb–Sc distance is 3.20 Å, Tb–Tb 3.79 Å and Sc–Sc 3.93 Å.", "Formation energy: −3.659 eV per atom, from hcp Tb (space group P6_3/mmc), hcp Sc (space group P6_3/mmc, ferromagnetic in MS2, unlike the real metal) and O₂ molecules.", "Holding 4f in the core can leave false steps in formation energy against La and Lu, which keep it in the valence. We haven't measured them in MS2. A frozen 4f shell overstates the lanthanides' contraction. In our r²SCAN tests against measured cells, insulators' volumes were typically 2% too large with Pr or Nd and 1 to 2% too small with Dy to Tm, against 0.5% too large with Y, La or Lu. Tb's filled 4f level can really lie above the anions' bands, and narrow the gap greatly. Tb₂O₃'s measured optical gap is 3.8 eV (quoted by Gillen et al., arXiv:1208.0503), while in our test HSE06 gave 5.1 with that shell frozen.", "Magnetism: no moments survive from a start with parallel spins. Tb's 4f moment is left out, since its 4f electrons are held in the core.", "Band gap (MS2): 5.01 eV, direct, at Γ. The conduction bands are as low at a point near k = (0, 0, 0.14), to within 0.01 eV. Here k is in the reciprocal axes of the conventional cell."]}, "run_times": {"this_calculation": ["VASP, MS2 single point, 2 runs (20 atoms): 8.0 min (90 k-points) and 12 min (24 k-points, spin-polarised, light settings) on 4 vCPUs.", "The learned potential PET-OMat, finite-difference Hessian to precondition DFT's relaxation (20 atoms): 10 s on 4 vCPUs (AMD EPYC).", "VASP, MS2 relaxation (20 atoms, 24 k-points, 3 steps): 3.3 min on 16 vCPUs (AMD EPYC).", "VASP, MS2 single point with band energies (20 atoms, 36 k-points, bands at 81 k-points): 7.2 min on 16 vCPUs (AMD EPYC).", "Together these used 4.2 vCPU-hours."]}}